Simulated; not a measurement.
{"material": "amorphous HfSiO₄", "nominal_atomic_percent": {"Hf": 16.67, "O": 66.67, "Si": 16.67}, "how_its_cells_were_made": "The learned potential PET-MAD-S 1.6 cooled 6 melts of about 102 atoms (starting temperature 4200 to 4400 K) at 92 to 98 K/ps, with its pressure corrected to DFT's, to 45% of their starting temperature, and then to 300 K in a few ps. VASP, in r²SCAN+rVV10 without spin, then relaxed each glass's atoms and volume at 0 K. Springs kept the hot anions from pairing. So fast a quench leaves more disorder than a real glass has, and the composition may really crystallise or unmix.", "cell": "Number 5 of 6. One cell's values scatter about the glass's.", "atoms_in_the_cell": {"Hf": 17, "O": 68, "Si": 17}, "structure": {"method": "A learned potential's quench, last relaxed in r²SCAN+rVV10 by our DFT code.", "cubic_cell_side_angstrom": 11.062, "positions_angstrom": {"Hf": [[10.76, 4.96, 9.03], [6.17, 5.01, 5.52], [8.59, 6.56, 11.05], [4.45, 5.84, 1.76], [3.62, 7.65, 4.51], [8.49, 1.12, 1.83], [0.32, 6.45, 1.55], [10.07, 2.59, 6.94], [6.51, 9.59, 10.05], [3.89, 2.68, 5.83], [7.74, 1.8, 4.81], [5.14, 2.68, 2.71], [3.51, 10.89, 3.15], [7.8, 5.1, 2.71], [2.32, 3.34, 0.05], [10.5, 3.69, 3.35], [1.9, 8.24, 7.22]], "O": [[8.02, 7.44, 7.28], [6.06, 3.1, 4.68], [2.59, 4.06, 6.44], [6.79, 3.39, 9.39], [1.44, 2.77, 3.23], [7.68, 5.66, 4.56], [2.27, 9.09, 3.55], [5.48, 0.21, 10.34], [4.26, 0.94, 1.61], [1.46, 4.39, 9.76], [5.76, 3.04, 0.79], [7.79, 2.51, 6.91], [2.88, 6.06, 3.07], [5.04, 7.59, 2.65], [0.26, 7.6, 3.15], [8.43, 3.17, 2.97], [1.13, 4.63, 1.85], [10.42, 1.82, 2.33], [3.43, 3.97, 1.68], [7.03, 9.11, 3.56], [2.93, 10.64, 0.0], [3.19, 1.07, 6.74], [0.0, 9.88, 2.04], [9.41, 0.81, 6.05], [7.32, 4.99, 7.29], [4.65, 9.6, 4.24], [4.81, 6.29, 5.22], [1.76, 0.46, 8.94], [3.52, 8.46, 6.31], [5.34, 3.47, 7.08], [6.74, 1.38, 2.8], [7.5, 7.03, 1.84], [4.75, 6.28, 10.95], [9.79, 5.42, 2.52], [1.05, 4.75, 4.4], [0.71, 1.66, 6.87], [6.38, 9.22, 0.97], [6.57, 0.25, 5.21], [5.77, 4.77, 2.74], [8.83, 9.42, 5.9], [9.93, 3.22, 8.79], [1.64, 0.33, 2.96], [10.97, 9.89, 4.61], [8.87, 0.24, 3.78], [10.41, 5.64, 10.98], [9.7, 3.23, 5.07], [0.09, 4.66, 6.94], [4.09, 1.35, 4.15], [0.69, 6.92, 8.72], [9.95, 8.03, 0.59], [4.92, 8.6, 9.54], [7.66, 4.78, 0.5], [7.52, 9.86, 8.31], [8.74, 5.74, 9.15], [1.34, 10.08, 6.87], [3.61, 3.77, 4.06], [6.31, 8.92, 6.12], [8.9, 10.53, 0.7], [5.78, 6.3, 8.5], [1.82, 7.1, 0.29], [7.41, 7.6, 9.84], [0.22, 10.14, 10.6], [1.3, 1.81, 0.69], [2.05, 8.9, 9.31], [3.19, 6.76, 8.93], [1.72, 6.65, 5.94], [8.18, 2.19, 0.23], [3.62, 2.12, 10.34]], "Si": [[2.31, 4.36, 3.16], [10.25, 9.64, 0.69], [6.82, 3.47, 7.8], [4.72, 7.0, 9.49], [7.08, 3.32, 10.99], [1.86, 7.28, 9.77], [7.69, 8.99, 6.97], [6.51, 8.29, 2.26], [7.44, 6.43, 8.39], [6.19, 9.81, 4.79], [9.59, 10.59, 5.08], [1.38, 5.04, 6.0], [1.71, 10.36, 10.03], [4.13, 0.74, 11.01], [1.76, 0.54, 7.3], [0.97, 1.56, 2.24], [0.63, 9.16, 3.36]]}}, "density": {"method": "The volume that VASP's r²SCAN+rVV10 gave after the learned potential's quench.", "known_error": "It was 4% from the measured density (root mean square) in 45 oxide glasses and dense films.", "g_per_cm3": 5.64}, "thermal_conductivity": {"method": "Calculated by the harmonic theory of Allen and Feldman, in r²SCAN+rVV10 without spin, by our plane-wave PAW DFT code. That relaxed the cell's atoms again at its volume, to 0.003 eV/Å, and found its force constants by perturbation theory, at 500 eV and Γ. They were interpolated to 4×4×4 wavevectors, with the long-ranged forces of the Born charges. A mode's diffusivity sums its couplings to the others by the heat flux, and we gave that sum's delta function a Gaussian's standard deviation of 1.3 meV, which is four spacings of the lower half of the modes. The modes have Bose–Einstein statistics, and the structure is frozen at every temperature. Anharmonicity, the long free paths of sound waves, any electrons' heat and a film's interfaces are left out.", "known_error": "It usually reads low, and it failed its check on films. For about 55 bulk oxide glasses at room temperature, it gave a median 0.8 of the measured value, and 0.65 to 1.1 for eight in ten. About a quarter of those were measured as diffusivities, which we multiplied by our own heat capacities. For 19 oxide and nitride films the median was 0.8 too, but that range was 0.5 to 1.6, and it predicted the changes between one laboratory's films no better than assuming none. In–Zn and In–Ga–Zn oxides read 0.45 to 0.75, and no oxide of Hf or Zr could be checked. Other temperatures are nearly unchecked, and the cold values can be much lower still, as Si₃N₄'s was at 100 K.", "at_300_k_w_per_m_k": 0.608, "along_x_y_and_z_at_300_k_w_per_m_k": [0.589, 0.62, 0.613], "by_temperature_w_per_m_k": {"100 K": 0.312, "150 K": 0.421, "200 K": 0.501, "250 K": 0.561, "300 K": 0.608, "400 K": 0.672, "500 K": 0.712, "600 K": 0.738}}, "dielectric_response": {"method": "Perturbation theory in r²SCAN+rVV10 by our DFT code, on a shifted 2×2×2 mesh, with the ions' part from the harmonic modes at Γ. One soft mode can dominate that part in a cell.", "known_error": "These weren't themselves checked against measurements. In 356 oxide cells both constants were a median 2% above those of a method in VASP, whose static constant erred by about 25% against measured oxides. That one was 1.6 to 1.8 times too high for five of nine films with much La or Zr, and only 0.4 to 0.6 of the four highest measured constants, those of Nb₂O₅, SrTa₂O₆, LaLuO₃ and a bismuth borate.", "electronic_dielectric_constant": 3.15, "static_dielectric_constant": 9.78, "mean_born_charges_e": {"Hf": 4.56, "O": -2.03, "Si": 3.56}}, "run_times": ["r²SCAN+rVV10 relaxation, perturbation theory with a field and Allen–Feldman sums in our DFT code (102 atoms): 636 s on 16 vCPUs (AMD EPYC)."]}